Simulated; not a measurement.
{"formula": "LiBiPd2O4", "space_group": "P4/nmm", "property": "large polarons", "method": {"name": "r²SCAN, by Fröhlich's model and Feynman's solution of it, from the band masses, the Born charges and the vibrations at Γ", "program": "dft", "known_error": "In our tests on six simple semiconductors and halides, the electrons' coupling lay within 20% of the value that follows from measurements in five (listed by Devreese, arXiv:cond-mat/0004497) and was half of it in CuCl (whose measured phonon we took from memory), and holes, edges of d or f bands and compounds of Pb, Bi or Po weren't tested."}, "notes": ["Spin–orbit coupling is left out. Where an edge is made of the levels of Bi, other than s levels, it can change that carrier's mass severalfold, and the other values change with the mass.", "Masses are in electron masses, at the polar phonons' energy from each band edge, and α is the Fröhlich coupling. The model leaves out short-range forces, which can trap a carrier whatever its α."], "caution": "Some of these results are doubtful; see the notes after them.", "structure": {"origin_choice": 2, "cell": {"a": 6.906, "c": 4.364}, "sites": [["Li", "2a", 0.75, 0.25, 0], ["Bi", "2c", 0.25, 0.25, -0.0103], ["Pd", "4e", 0, 0, 0.5], ["O", "8i", 0.25, 0.5239, 0.2622]], "relaxed_in": "r²SCAN", "starting_structure": "a measured one from the Crystallography Open Database"}, "values": {"electron_frohlich_coupling": 0.745, "electron_polaron_binding_meV": 25, "electron_polaron_mass_m_e": 0.52, "hole_frohlich_coupling": 1.02, "hole_polaron_binding_meV": 35, "hole_polaron_mass_m_e": 1.0, "mean_longitudinal_polar_phonon_meV": 34}, "ground_state": {"method": "r²SCAN", "program": "dft", "energy_above_hull_meV_per_atom": 0, "magnetic_order": "none"}, "notes_on_the_results": {"notes": ["ε∞ is 8.43 and ε₀ is 14.7, and 1/ε∞ − 1/ε₀, as a mean over directions, is 0.0509. The longitudinal polar modes that screen most lie between 14 and 74 meV. One mean stands for them only roughly.", "Electrons, at A: the conductivity mass is 0.45, and α uses ⟨√m⟩² = 0.46, over 2 bands. Summed over the polar modes, α is 0.75, and with a mean phonon of 34 meV the length √(ħ/2mω) is 15.7 Å. The polaron is bound by 25.3 meV, and its mass is 0.52.", "Holes, at Z: the conductivity mass is 0.85, and α uses ⟨√m⟩² = 0.87. Summed over the polar modes, α is 1.02, and with a mean phonon of 33 meV the length √(ħ/2mω) is 11.4 Å. The polaron is bound by 34.6 meV, and its mass is 1.0.", "With so narrow a calculated gap, ε∞ and a light band's mass can be far off, and the polarons' values with them.", "The remaining notes are on the crystal's structure and ground state.", "In our tests on compounds of Rh, Ir, Pd, Pt or Au with oxygen or a halogen, so narrow a gap in r²SCAN was typically 45 to 65% narrower than HSE06's, which may itself be too wide."]}, "run_times": {"this_property": ["r²SCAN DFPT Γ-point phonons, permittivity and Born charges with their ground state (16 atoms, 175 k-points, further k-points of its own for the field's response): 76 s on 16 vCPUs (AMD EPYC).", "r²SCAN single point with band energies, 2 runs (16 atoms, 175 k-points, bands at 49 k-points): 8 s each on 16 vCPUs (Intel Xeon).", "Together these used 25 vCPU-minutes."]}}